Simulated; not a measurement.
{"series": "Responses to fields and strains: Al0.67Sc0.33N with n Ga on cation sites, in a cell of 48 formula units, as a film at 0% strain", "what_changes": "the number n", "about": "These values are gathered from the members' own records, and the series may have further members that aren't given here. A pair of members is compared in the methods that have both. The methods disagree on it if two put it in opposite orders, each by more than any stated margin, and it's otherwise too close to tell if one is within that margin. Signs are counted likewise. A percentage is null where the mean size is within the margin. Agreement between methods doesn't show that they're right.", "quantities": [{"quantity": "the wurtzite phase's static permittivity along c", "methods_and_checks": ["DFT, for one domain at 0 K, from structures that the learned potential PET-MAD proposed. Each functional has its own relaxations. Against measurements, the static permittivity of stress-free cells in r²SCAN+rVV10 had errors of −35 to +15% (9 values) in AlN and its alloys."], "members": [{"member": "n = 0 (Al32Sc16N48)", "r²SCAN+rVV10": 12.93, "r²SCAN": 12.89, "PBEsol": 13.91, "LDA": 13.77}, {"member": "n = 4 (Al28Sc16Ga4N48)", "r²SCAN+rVV10": 13.07, "r²SCAN": 13.04, "PBEsol": 14.01, "LDA": 13.85}, {"member": "n = 8 (Al24Sc16Ga8N48)", "r²SCAN+rVV10": 13.05, "r²SCAN": 13.03, "PBEsol": 13.91, "LDA": 13.72}], "agreement": {"margin": 0.05, "all methods": {"on_each_member's_sign": {"agree": 3, "disagree": 0}, "on_each_pair's_order": {"agree": 1, "disagree": 0, "too_close_to_tell": 2}}, "r²SCAN against r²SCAN+rVV10": {"on_each_member's_sign": {"agree": 3, "disagree": 0}, "on_each_pair's_order": {"agree": 2, "disagree": 0, "too_close_to_tell": 1}, "mean_difference": -0.03, "mean_absolute_difference_as_percent_of_the_mean_size": 0.2, "mean_absolute_difference_in_changes_between_members_as_percent_of_their_mean_size": 14.3}, "PBEsol against r²SCAN+rVV10": {"on_each_member's_sign": {"agree": 3, "disagree": 0}, "on_each_pair's_order": {"agree": 1, "disagree": 0, "too_close_to_tell": 2}, "mean_difference": 0.927, "mean_absolute_difference_as_percent_of_the_mean_size": 7.1, "mean_absolute_difference_in_changes_between_members_as_percent_of_their_mean_size": 85.7}, "LDA against r²SCAN+rVV10": {"on_each_member's_sign": {"agree": 3, "disagree": 0}, "on_each_pair's_order": {"agree": 1, "disagree": 0, "too_close_to_tell": 2}, "mean_difference": 0.763, "mean_absolute_difference_as_percent_of_the_mean_size": 5.9, "mean_absolute_difference_in_changes_between_members_as_percent_of_their_mean_size": 121.4}}}, {"quantity": "the wurtzite phase's e33, in C/m²", "methods_and_checks": ["DFT, for one domain at 0 K, from structures that the learned potential PET-MAD proposed. Each functional has its own relaxations. Against measurements, the constants e of stress-free cells in r²SCAN+rVV10 had errors of −13 to +24% (14 values) in AlN and its alloys."], "members": [{"member": "n = 0 (Al32Sc16N48)", "r²SCAN+rVV10": 2.52, "r²SCAN": 2.42, "PBEsol": 2.69, "LDA": 2.86}, {"member": "n = 4 (Al28Sc16Ga4N48)", "r²SCAN+rVV10": 2.46, "r²SCAN": 2.35, "PBEsol": 2.59, "LDA": 2.76}, {"member": "n = 8 (Al24Sc16Ga8N48)", "r²SCAN+rVV10": 2.34, "r²SCAN": 2.23, "PBEsol": 2.43, "LDA": 2.6}], "agreement": {"margin": 0.015, "all methods": {"on_each_member's_sign": {"agree": 3, "disagree": 0}, "on_each_pair's_order": {"agree": 3, "disagree": 0}}, "r²SCAN against r²SCAN+rVV10": {"on_each_member's_sign": {"agree": 3, "disagree": 0}, "on_each_pair's_order": {"agree": 3, "disagree": 0}, "mean_difference": -0.107, "mean_absolute_difference_as_percent_of_the_mean_size": 4.4, "mean_absolute_difference_in_changes_between_members_as_percent_of_their_mean_size": 5.6}, "PBEsol against r²SCAN+rVV10": {"on_each_member's_sign": {"agree": 3, "disagree": 0}, "on_each_pair's_order": {"agree": 3, "disagree": 0}, "mean_difference": 0.13, "mean_absolute_difference_as_percent_of_the_mean_size": 5.3, "mean_absolute_difference_in_changes_between_members_as_percent_of_their_mean_size": 44.4}, "LDA against r²SCAN+rVV10": {"on_each_member's_sign": {"agree": 3, "disagree": 0}, "on_each_pair's_order": {"agree": 3, "disagree": 0}, "mean_difference": 0.3, "mean_absolute_difference_as_percent_of_the_mean_size": 12.3, "mean_absolute_difference_in_changes_between_members_as_percent_of_their_mean_size": 44.4}}}, {"quantity": "the wurtzite phase's d33 with its plane clamped, in pm/V", "methods_and_checks": ["DFT, for one domain at 0 K, from structures that the learned potential PET-MAD proposed. Each functional has its own relaxations. Against measurements, the constants d of stress-free cells in r²SCAN+rVV10 had errors of −22 to +28% (9 values) in AlN and its alloys."], "members": [{"member": "n = 0 (Al32Sc16N48)", "r²SCAN+rVV10": 12.06, "r²SCAN": 11.35, "PBEsol": 14.55, "LDA": 15.35}, {"member": "n = 4 (Al28Sc16Ga4N48)", "r²SCAN+rVV10": 11.63, "r²SCAN": 10.93, "PBEsol": 13.66, "LDA": 14.43}, {"member": "n = 8 (Al24Sc16Ga8N48)", "r²SCAN+rVV10": 10.79, "r²SCAN": 10.14, "PBEsol": 12.33, "LDA": 12.97}], "agreement": {"margin": 0.05, "all methods": {"on_each_member's_sign": {"agree": 3, "disagree": 0}, "on_each_pair's_order": {"agree": 3, "disagree": 0}}, "r²SCAN against r²SCAN+rVV10": {"on_each_member's_sign": {"agree": 3, "disagree": 0}, "on_each_pair's_order": {"agree": 3, "disagree": 0}, "mean_difference": -0.687, "mean_absolute_difference_as_percent_of_the_mean_size": 6.0, "mean_absolute_difference_in_changes_between_members_as_percent_of_their_mean_size": 4.7}, "PBEsol against r²SCAN+rVV10": {"on_each_member's_sign": {"agree": 3, "disagree": 0}, "on_each_pair's_order": {"agree": 3, "disagree": 0}, "mean_difference": 2.02, "mean_absolute_difference_as_percent_of_the_mean_size": 17.6, "mean_absolute_difference_in_changes_between_members_as_percent_of_their_mean_size": 74.8}, "LDA against r²SCAN+rVV10": {"on_each_member's_sign": {"agree": 3, "disagree": 0}, "on_each_pair's_order": {"agree": 3, "disagree": 0}, "mean_difference": 2.76, "mean_absolute_difference_as_percent_of_the_mean_size": 24.0, "mean_absolute_difference_in_changes_between_members_as_percent_of_their_mean_size": 87.4}}}, {"quantity": "the wurtzite phase's thickness coupling kt², in %", "methods_and_checks": ["DFT, for one domain at 0 K, from structures that the learned potential PET-MAD proposed. Each functional has its own relaxations. Against measurements, the coupling of stress-free cells in r²SCAN+rVV10 had errors of −4 to +94% (7 values) in AlN and its alloys."], "members": [{"member": "n = 0 (Al32Sc16N48)", "r²SCAN+rVV10": 21.0, "r²SCAN": 19.4, "PBEsol": 24.1, "LDA": 26.5}, {"member": "n = 4 (Al28Sc16Ga4N48)", "r²SCAN+rVV10": 19.8, "r²SCAN": 18.2, "PBEsol": 22.2, "LDA": 24.6}, {"member": "n = 8 (Al24Sc16Ga8N48)", "r²SCAN+rVV10": 17.9, "r²SCAN": 16.4, "PBEsol": 19.6, "LDA": 21.7}], "agreement": {"margin": 0.15, "all methods": {"on_each_member's_sign": {"agree": 3, "disagree": 0}, "on_each_pair's_order": {"agree": 3, "disagree": 0}}, "r²SCAN against r²SCAN+rVV10": {"on_each_member's_sign": {"agree": 3, "disagree": 0}, "on_each_pair's_order": {"agree": 3, "disagree": 0}, "mean_difference": -1.57, "mean_absolute_difference_as_percent_of_the_mean_size": 8.0, "mean_absolute_difference_in_changes_between_members_as_percent_of_their_mean_size": 3.2}, "PBEsol against r²SCAN+rVV10": {"on_each_member's_sign": {"agree": 3, "disagree": 0}, "on_each_pair's_order": {"agree": 3, "disagree": 0}, "mean_difference": 2.4, "mean_absolute_difference_as_percent_of_the_mean_size": 12.3, "mean_absolute_difference_in_changes_between_members_as_percent_of_their_mean_size": 45.2}, "LDA against r²SCAN+rVV10": {"on_each_member's_sign": {"agree": 3, "disagree": 0}, "on_each_pair's_order": {"agree": 3, "disagree": 0}, "mean_difference": 4.7, "mean_absolute_difference_as_percent_of_the_mean_size": 24.0, "mean_absolute_difference_in_changes_between_members_as_percent_of_their_mean_size": 54.8}}}, {"quantity": "the wurtzite phase's C33, in GPa", "methods_and_checks": ["DFT, for one domain at 0 K, from structures that the learned potential PET-MAD proposed. Each functional has its own relaxations. Against measurements, the stiffness of stress-free cells in r²SCAN+rVV10 had errors of −16 to +14% (19 values) in AlN and its alloys."], "members": [{"member": "n = 0 (Al32Sc16N48)", "r²SCAN+rVV10": 209.0, "r²SCAN": 213.0, "PBEsol": 185.0, "LDA": 187.0}, {"member": "n = 4 (Al28Sc16Ga4N48)", "r²SCAN+rVV10": 211.0, "r²SCAN": 215.0, "PBEsol": 189.0, "LDA": 192.0}, {"member": "n = 8 (Al24Sc16Ga8N48)", "r²SCAN+rVV10": 217.0, "r²SCAN": 220.0, "PBEsol": 197.0, "LDA": 200.0}], "agreement": {"margin": 1.5, "all methods": {"on_each_member's_sign": {"agree": 3, "disagree": 0}, "on_each_pair's_order": {"agree": 3, "disagree": 0}}, "r²SCAN against r²SCAN+rVV10": {"on_each_member's_sign": {"agree": 3, "disagree": 0}, "on_each_pair's_order": {"agree": 3, "disagree": 0}, "mean_difference": 3.67, "mean_absolute_difference_as_percent_of_the_mean_size": 1.7, "mean_absolute_difference_in_changes_between_members_as_percent_of_their_mean_size": 12.5}, "PBEsol against r²SCAN+rVV10": {"on_each_member's_sign": {"agree": 3, "disagree": 0}, "on_each_pair's_order": {"agree": 3, "disagree": 0}, "mean_difference": -22.0, "mean_absolute_difference_as_percent_of_the_mean_size": 10.4, "mean_absolute_difference_in_changes_between_members_as_percent_of_their_mean_size": 50.0}, "LDA against r²SCAN+rVV10": {"on_each_member's_sign": {"agree": 3, "disagree": 0}, "on_each_pair's_order": {"agree": 3, "disagree": 0}, "mean_difference": -19.3, "mean_absolute_difference_as_percent_of_the_mean_size": 9.1, "mean_absolute_difference_in_changes_between_members_as_percent_of_their_mean_size": 62.5}}}]}